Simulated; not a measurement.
{"formula": "La2FeN3", "space_group": "C2/c", "property": "effective masses", "method": {"name": "r²SCAN without spin–orbit coupling or phonons, as the bare bands' conductivity masses, averaged over each edge's carriers at 300 K", "program": "The DFT code and BoltzTraP2 26.3.1", "known_error": "We have no test on magnets or on bands as narrow as its holes', whose masses depend strongly on the functional, and whose real carriers often hop as small polarons."}, "notes": ["A carrier's mass is the harmonic mean over directions.", "The distance to the next band is the least at one k-point, among the states within 0.1 eV of the edge.", "The moments are held in their order, which a real crystal may have lost at 300 K. Another order, even of nearly the same energy, can halve or double a heavy mass.", "Coordinates of k are in the reciprocal axes of the conventional cell.", "The remaining notes are on the crystal's structure and ground state.", "r²SCAN can choose the wrong magnetic order, or give one to a crystal that really has none."], "caution": "Some of these results are doubtful; see the notes after them.", "structure": {"cell": {"a": 5.531, "b": 10.993, "c": 12.009, "beta": 93.23}, "sites": [["La", "8f", 0.236, 0.2049, 0.3489], ["La", "8f", 0.241, 0.1047, 0.9283], ["Fe", "8f", 0.2236, 0.5002, 0.8309], ["N", "4e", 0, 0.3972, 0.25], ["N", "4e", 0, 1.0024, 0.25], ["N", "8f", 0.1851, 0.3241, 0.8693], ["N", "8f", 0.2272, 0.0988, 0.5355]], "relaxed_in": "r²SCAN", "starting_structure": "a calculated one from the Alexandria database"}, "values": {"electron_mass_mₑ": 0.66, "electron_masses_by_direction_mₑ": {"at 14° from c": 0.87, "across that direction": 0.59}, "electron_density_of_states_mass_mₑ": 0.63, "effective_density_of_conduction_states_at_300_K_per_cm3": 1.3e+19, "conduction_bottom_at": "zone-boundary point k = (0, 1, 0)", "distance_to_the_next_conduction_band_of_its_spin_eV": 0.31, "hole_mass_mₑ": 3.2, "hole_masses_by_direction_mₑ": {"at 6° from the normal to the ab plane": 1.8, "at 6° from a": 3.0, "along b": 15}, "hole_density_of_states_mass_mₑ": 4.5, "effective_density_of_valence_states_at_300_K_per_cm3": 2.4e+20, "valence_top_at": "near k = (0.53, 0.02, 0.05)", "distance_to_the_next_valence_band_of_its_spin_eV": 0.1}, "ground_state": {"method": "r²SCAN", "program": "dft", "energy_above_hull_meV_per_atom": 0, "magnetic_order": "antiferromagnetic"}, "notes_on_the_results": {"notes": ["The gap of these bands, 0.68 eV, is well under HSE06's, 1.52, but HSE06 can overstate the gaps of such compounds, so either may be the nearer.", "The remaining notes are on the crystal's structure and ground state.", "Without a U, the gap in r²SCAN of a compound with moments on an open d shell can be several times too narrow."]}, "run_times": {"this_property": ["r²SCAN single point with band energies, 6 runs (24 atoms, 128 k-points, spin-polarised): from 50 s (bands at 1 k-point) to 3.9 min (bands at 320 k-points) on 16 vCPUs (AMD EPYC), summing to 15 min.", "BoltzTraP2, band interpolation and Boltzmann transport (24 atoms, 16 bands, 557 irreducible k-points): 10 s on 4 vCPUs (AMD EPYC).", "Together these used 4.0 vCPU-hours."]}}